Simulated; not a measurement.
{"formula": "NH4Eu(SO4)2", "space_group": "P2_1/c", "property": "orbital make-up of the electronic states", "method": {"name": "r²SCAN+rVV10, with Löwdin's projections of the states", "program": "our DFT code", "known_error": "In our tests on 61 crystals, our DFT code and VASP agreed within 0.05 eV on a centre and 1 point on a share nine times in ten, but another choice of orbitals often changes a share by 10 to 60% of itself, and typically moves a centre by 0.1 eV, or by 0.3 for an early metal's d and 0.7 for a metal's p."}, "notes": ["Our DFT code projects the states on free atoms' orbitals, made orthogonal by Löwdin's method, and our own script averages over energy, so counts and shares are approximate.", "A shell's centre is the mean energy of the middle 80% of its filled states, over all its element's atoms, and its marks are the means around their 10% and 90% points. Its count includes its share of the bonds, so a formally empty shell has one too.", "What a shell has below the lowest energy that is counted, as in the 2s bands of N, O and F, is left out, so its count can be short.", "Energies are from the valence-band top, and states are counted down to −12 eV. A shell may have gaps between its marks, so its centre is a mean and needn't be a level. Weight in a distant band can pull a mark far out, and the centre too.", "The shares of the highest filled and the lowest empty state are means over any states that are degenerate with them. Those within 0.3 eV can differ, since a flatter band nearby can outweigh that state.", "The rest of the states lies in shells that aren't named, such as most elements' outer s, or in no orbital, as between the atoms. Most metals' empty p shells aren't projected on, so their neighbours' counts and shares take in part of that weight.", "The d shell of Eu is wide enough to take in part of the neighbours' states, so its weight in the filled states can be too high.", "These states are calculated without spin–orbit coupling, which would split Eu 4f.", "The remaining notes are on the crystal's structure and ground state.", "r²SCAN puts Eu's filled 4f levels too high, which narrows the gap of a compound of divalent Eu or closes it, and its volume can be 5% too small. It also binds trivalent Eu too weakly, by about 0.6 eV for each Eu atom beyond its usual error, in our test against measurement.", "Beside the open 4f shell of trivalent Ce, Eu or Yb, the gap in r²SCAN+rVV10 usually opens at the 4f levels, and was 4 to 8 times too narrow in our tests on five oxides.", "r²SCAN+rVV10 can choose the wrong magnetic order, or give one to a crystal that really has none."], "caution": "The crystal's structure or ground state is in some doubt; see the notes after the results.", "values": {"filled_shells": {"N 2p": {"electrons_per_atom": 4.2, "centre_eV": -6.51, "lower_mark_eV": -7.1, "upper_mark_eV": -4.7}, "H 1s": {"electrons_per_atom": 0.4, "centre_eV": -6.72, "lower_mark_eV": -7.3, "upper_mark_eV": -5.7}, "Eu 5d": {"electrons_per_atom": 1.1, "centre_eV": -4.13, "lower_mark_eV": -7.9, "upper_mark_eV": -0.9}, "Eu 4f": {"electrons_per_atom": 6.2, "centre_eV": -0.87, "lower_mark_eV": -1.7, "upper_mark_eV": -0.2}, "S 3p": {"electrons_per_atom": 1.2, "centre_eV": -6.08, "lower_mark_eV": -6.9, "upper_mark_eV": -4.0}, "O 2p": {"electrons_per_atom": 4.8, "centre_eV": -2.79, "lower_mark_eV": -6.7, "upper_mark_eV": -0.4}}, "shares_within_0.3_eV_of_the_valence_band_top_percent": {"O 2p": 73, "Eu 4f": 25, "the rest": 1}, "shares_within_0.3_eV_of_the_conduction_band_bottom_percent": {"Eu 4f": 83, "O 2p": 15, "the rest": 1}, "shares_of_the_highest_filled_state_percent": {"O 2p": 74, "Eu 4f": 25, "the rest": 1}, "shares_of_the_lowest_empty_state_percent": {"Eu 4f": 87, "O 2p": 11, "the rest": 1}, "other_spins_edge_below_the_valence_band_top_eV": 0.08, "other_spins_edge_above_the_conduction_band_bottom_eV": 3.93, "top_and_bottom_have_opposite_spins": false}, "structure": {"cell": {"a": 8.694, "b": 7.09, "c": 10.661, "beta": 91.76}, "sites": [["N", "4e", 0.0695, 0.1483, 0.3408], ["H", "4e", 0.0174, 0.6018, 0.1047], ["H", "4e", 0.0322, 0.138, 0.2487], ["H", "4e", 0.0927, 0.2133, 0.8631], ["H", "4e", 0.1653, 0.0667, 0.3549], ["Eu", "4e", 0.4458, 0.6719, 0.6519], ["S", "4e", 0.2317, 0.6655, 0.4165], ["S", "4e", 0.3212, 0.1681, 0.6117], ["O", "4e", 0.1031, 0.5467, 0.3777], ["O", "4e", 0.1556, 0.1537, 0.6067], ["O", "4e", 0.2078, 0.7383, 0.0382], ["O", "4e", 0.2658, 0.6918, 0.8195], ["O", "4e", 0.3716, 0.1619, 0.188], ["O", "4e", 0.3728, 0.549, 0.4449], ["O", "4e", 0.3857, 0.1697, 0.4857], ["O", "4e", 0.3968, 0.01, 0.6854]], "relaxed_in": "r²SCAN+rVV10", "starting_structure": "a measured one from the Crystallography Open Database"}, "ground_state": {"method": "r²SCAN+rVV10", "program": "our DFT code", "energy_above_hull_meV_per_atom": 0, "magnetic_order": "ferromagnetic", "kind_of_order_is_decided_in_this_method": false}, "notes_on_the_results": {"notes": ["The remaining notes are on the crystal's structure and ground state.", "Its Eu has a moment of about 6 μB, which marks it as trivalent, or nearly so. The real trivalent ion has no moment in its ground state, since its orbital moment, which is left out here, cancels its spin. r²SCAN+rVV10 also puts its one empty majority-spin 4f level at or just above the Fermi level, which closes any real gap or makes it far too narrow.", "The magnetic order is undecided, since the lowest states are too close to rank with confidence."]}, "run_times": {"this_property": ["Our DFT code, r²SCAN+rVV10 single point with density of states (64 atoms, 48 k-points, 336-point k-mesh for the density of states, spin-polarised): 21 min on 16 vCPUs (AMD EPYC)."]}}